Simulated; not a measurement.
{"formula": "MoRh3", "space_group": "P6_3/mmc", "property": "phonon-limited electrical resistivity", "method": {"name": "Harmonic phonons and their coupling to the electrons by linear response in r²SCAN, without spin–orbit coupling, and then the Boltzmann equation, whose result our own script scales to the converged plasma energy", "program": "dft", "known_error": "In our tests it gave 0.35 to 1.6 times the measured resistivities of 37 compounds, and typically 0.85 times."}, "notes": ["The mesh of phonons stands for a supercell 13 Å wide. The electrons' smearing of 0.4 eV, with which the phonons were calculated, can hide a weak charge-density wave. For the sums over the Fermi surface, the phonons and their coupling were interpolated onto a much denser mesh.", "The resistivity that is given without an axis is the inverse of the conductivity's mean over directions, the mean free path is a mean too, and the plasma energy a root mean square.", "In our tests on 20 superconductors, λ in r²SCAN was typically 1.5 times the value inferred from experiment."], "caution": "Some of these results are doubtful; see the notes after them.", "values": {"resistivity_300K_microohm_cm": 20, "resistivity_by_axis_300K_microohm_cm": {"a": 20, "c": 19}, "resistivity_rise_300K_percent_per_K": 0.37, "resistivity_77K_microohm_cm": 2.4, "resistivity_of_8nm_wire_along_best_of_three_axes_300K_microohm_cm": 27, "current_weighted_mean_free_path_300K_nm": 6.2, "drude_lifetime_300K_fs": 10, "electronic_thermal_conductivity_by_wiedemann_franz_300K_W_per_m_K": 37, "plasma_energy_eV": 4.9, "plasma_energy_by_axis_eV": {"a": 4.9, "c": 5.0}, "root_mean_square_fermi_speed_1e6_m_per_s": 0.39, "states_of_both_spins_at_fermi_level_per_eV_per_atom": 0.85, "electron_phonon_coupling_lambda": 0.46, "transport_electron_phonon_coupling": 0.44, "phonon_energy_below_which_half_of_the_transport_coupling_lies_meV": 22, "phonon_energy_below_which_half_of_the_resistivity_at_77K_lies_meV": 20}, "structure": {"cell": {"a": 5.46, "c": 4.337}, "sites": [["Mo", "2c", "1/3", "2/3", 0.25], ["Rh", "6h", 0.8331, 0.6662, 0.25]], "relaxed_in": "r²SCAN", "starting_structure": "a measured one from the Crystallography Open Database"}, "ground_state": {"method": "r²SCAN", "program": "dft", "energy_above_hull_meV_per_atom": 0, "magnetic_order": "none"}, "notes_on_the_results": {"notes": ["In μΩ cm, the resistivity is 1207 times the transport coupling, λ_tr, over the square of the plasma energy in eV, times 0.94 for how fully 300 K excites the phonons, and times 0.95 for the rest: the current favours the states that scatter least, and the bands change within kT of the Fermi level. The rise with temperature and the value at 77 K are by Ziman's formula, which at 77 K lay 10 to 80% above the full Boltzmann equation in our tests.", "The wire is a square one along c, the best of three directions at right angles, whose walls scatter every electron diffusely. Wires in other directions may differ: in our two tests on cubic metals, they gave up to 7% more in NiAl, and about twice as much in ReO₃.", "The mean free path isn't scaled to the converged plasma energy, and its convergence with the mesh for the Fermi surface wasn't checked. With an eighth of the points on the mesh for the Fermi surface, the resistivity comes out 1% higher, and changes by up to 3% along single directions, and the wire's differs by 2%. The full mesh's density of states is within 3% of the converged one. The phonons' own mesh wasn't refined. The phonons were calculated directly at none of the wavevectors that would double the primitive cell, so an instability there could be missed."]}, "run_times": {"this_property": ["r²SCAN single point, 2 runs (8 atoms): 3 s (150 k-points) and 13 s (972 k-points) on 4 vCPUs.", "r²SCAN relaxation (8 atoms, 441 k-points, 4 steps): 15 s on 4 vCPUs (Intel Xeon 6975P-C).", "r²SCAN DFPT electron–phonon coupling with its ground state, Boltzmann resistivity and Eliashberg equations (8 atoms, 9×9×9 k-mesh, 3×3×3 q-mesh, 20×20×20 fine k- and q-mesh): 7.6 min on 60 vCPUs (AMD EPYC).", "Together these used 7.7 vCPU-hours."]}}